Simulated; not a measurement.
{"formula": "KNiF3", "space_group": "Pm-3m", "property": "relaxed structure and ground state", "method": {"name": "rev-vdW-DF2", "program": "VASP 6.6.1", "in_general": "The crystal is relaxed with density functional theory in VASP, a plane-wave PAW code, using rev-vdW-DF2, a nonlocal van der Waals functional, with spin. DFT starts from a learned potential's guess (PET-MAD or PET-OMat) where that lies near the starting structure, and from the starting structure too where the guess goes far. A few collinear magnetic orders are tried wherever a moment survives, and the relaxation keeps the starting symmetry unless such an order lowers it. All this is at 0 K, for perfectly ordered crystals, without zero-point energy, spin–orbit coupling or a Hubbard U. VASP gives the energies, forces and stresses, and our own optimiser moves the atoms and the cell, with the stress corrected for the finite cutoff.", "caveats": ["This functional's exchange is a GGA's, which makes a magnetic insulator's gap far too narrow, or closes it. In our test rev-vdW-DF2 gave NiCl₂ 1.0 eV, where HSE06 gave 4.2."]}, "notes": ["This functional's exchange is a GGA's, which makes a magnetic insulator's gap far too narrow, or closes it. In our test rev-vdW-DF2 gave NiCl₂ 1.0 eV, where HSE06 gave 4.2."], "values": {"volume_Å3_per_atom": 12.92, "density_g_per_cm3": 3.98, "formation_energy_eV_per_atom": -2.311, "band_gap_eV": 1.42, "least_direct_gap_eV": 1.44, "magnetic_order": "antiferromagnetic", "net_spin_moment_μB_per_formula_unit": 0.0, "largest_atomic_spin_moment_μB": 1.52}, "structure": {"cell": {"a": 4.013}, "sites": [["K", "1a", 0, 0, 0], ["Ni", "1b", 0.5, 0.5, 0.5], ["F", "3c", 0, 0.5, 0.5]], "relaxed_in": "rev-vdW-DF2", "starting_structure": "a measured one from the Crystallography Open Database", "before_relaxation": {"space_group": "Pm-3m", "cell": {"a": 4}, "sites": [["K", "1a", 0, 0, 0], ["Ni", "1b", 0.5, 0.5, 0.5], ["F", "3c", 0, 0.5, 0.5]]}}, "measured": ["Measured at an unlisted temperature: a = 4.000 Å (Wyckoff, The Structure of Crystals, second edition, 1931; COD 5910032). Cells that old were often given in kX units, and so may be 0.2% too short. The relaxed volume is 1.0% larger."], "notes_on_the_results": {"notes": ["Relaxed KNiF₃: space group Pm-3m, 5 atoms in the primitive cell, 12.92 Å³ per atom, 3.98 g/cm³", "Neighbours: K has 12 F at 2.84 Å [KF₁₂ cuboctahedron]. Ni has 6 F at 2.01 Å [NiF₆ octahedron]. F has 2 Ni at 2.01 Å (180° apart) and 4 K at 2.84 Å. The shortest K–Ni distance is 3.47 Å.", "Formation energy: −2.311 eV per atom, from bcc K (space group Im-3m), ferromagnetic fcc Ni (space group Fm-3m) and F₂ molecules.", "Magnetism: antiferromagnetic, with no net moment. Spins are opposed in all of the Ni–Ni pairs at 4.01 Å and in none at 5.67 Å. The spins form alternating (111) layers, 2.3 Å apart. The pairs that F bridges at over 140° are Ni–F–Ni at 4.01 Å (180°), all opposed. The moments within atomic spheres, whose radii are about 0.4 of each atom's shortest bond and so grow with it, are Ni ±1.52 μB.", "This is the lowest state found from five collinear starts. On the structure relaxed from parallel spins, rougher runs with fewer k-points give the states these energies in meV per Ni, by the share of Ni–Ni pairs that are opposed: this order (all at 4.04 Å), −220; 2/3 at 4.04 Å, −153; 1/3 at 4.04 Å, −79; parallel, 0. With each relaxed and with the full k-points, this state lies 221 meV per Ni below parallel spins. The list leaves out the state without moments, which lies at +372.", "Band gap (rev-vdW-DF2): 1.42 eV, indirect. The least direct gap is 1.44 eV. That is in the zone of the magnetic cell, which is twice as large as the crystal's primitive cell and folds its bands."]}, "run_times": {"this_calculation": ["VASP, rev-vdW-DF2 single point, 9 runs: from 16 s (5 atoms, 128 k-points, light settings) to 1.8 min (10 atoms, 6×6×6 k-mesh, spin-polarised) on 16 vCPUs, summing to 6.6 min.", "The learned potential PET-OMat, finite-difference Hessian to precondition DFT's relaxation, 2 runs: 10 s (10 atoms) and 11 s (5 atoms) on 4 vCPUs (AMD EPYC).", "VASP, rev-vdW-DF2 relaxation, 2 runs (spin-polarised, 3 steps): 70 s (5 atoms, 128 k-points) and 2.5 min (10 atoms, 4×4×4 k-mesh) on 16 vCPUs (AMD EPYC).", "VASP, rev-vdW-DF2 single point with band energies (10 atoms, 6×6×6 k-mesh, bands at 43 k-points, spin-polarised): 2.5 min on 16 vCPUs (Intel Xeon).", "Together these used 3.4 vCPU-hours."]}}